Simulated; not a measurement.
{"formula": "BaSrPtAg", "space_group": "F-43m", "property": "orbital make-up of the electronic states", "method": {"name": "r²SCAN, with Löwdin's projections of the states", "program": "our DFT code", "known_error": "In our tests on 61 crystals, our DFT code and VASP agreed within 0.05 eV on a centre and 1 point on a share nine times in ten, but another choice of orbitals often changes a share by 10 to 60% of itself, and typically moves a centre by 0.1 eV, or by 0.3 for an early metal's d and 0.7 for a metal's p."}, "notes": ["Our DFT code projects the states on free atoms' orbitals, made orthogonal by Löwdin's method, and our own script averages over energy, so counts and shares are approximate.", "A shell's centre is the mean energy of the middle 80% of its filled states, over all its element's atoms, and its marks are the means around their 10% and 90% points. Its count includes its share of the bonds, so a formally empty shell has one too.", "Energies are from the Fermi level, and states are counted down to −12 eV, or −17 for Ba 5p. A shell may have gaps between its marks, so its centre is a mean and needn't be a level. Weight in a distant band can pull a mark far out, and the centre too.", "Densities of states are of both spins, and are converged to about 5%, except beside narrow peaks and in dips. Those at the Fermi level are averaged over about 0.1 eV, so beside a steep edge they take in its tail.", "The rest of the states lies in shells that aren't named, such as most elements' outer s, or in no orbital, as between the atoms. Most metals' empty p shells aren't projected on, so their neighbours' counts and shares take in part of that weight.", "The empty d shells of Ba and Sr are projected on for the shares, and not for the counts.", "The d shells of Ba and Sr are wide enough to take in part of the neighbours' states, so their weight at the Fermi level can be too high.", "These states are calculated without spin–orbit coupling, which would split Ba 5p and Pt 5d."], "values": {"filled_shells": {"Ba 5p": {"electrons_per_atom": 6.0, "centre_eV": -13.89, "lower_mark_eV": -14.0, "upper_mark_eV": -13.7}, "Pt 5d": {"electrons_per_atom": 9.5, "centre_eV": -2.59, "lower_mark_eV": -3.0, "upper_mark_eV": -2.2}, "Ag 4d": {"electrons_per_atom": 9.9, "centre_eV": -5.19, "lower_mark_eV": -5.3, "upper_mark_eV": -5.1}}, "states_at_the_fermi_level_per_eV_per_atom": 0.55, "mean_states_per_eV_per_atom_in_ranges_from_the_fermi_level": {"−1.5 to 0 eV": 0.22, "−0.3 to 0 eV": 0.43, "0 to 0.3 eV": 0.67, "0 to 1.5 eV": 0.64}, "shares_at_the_fermi_level_percent": {"Ba 5d": 42, "Sr 4d": 23, "Pt 5d": 6, "Ag 4d": 1, "the rest": 27}, "states_at_the_fermi_level_per_eV_per_atom_of_its_element": {"Ba 5d": 0.93, "Sr 4d": 0.5, "Pt 5d": 0.14, "Ag 4d": 0.023}}, "structure": {"cell": {"a": 7.692}, "sites": [["Ba", "4a", 0, 0, 0], ["Sr", "4b", 0.5, 0.5, 0.5], ["Pt", "4c", 0.25, 0.25, 0.25], ["Ag", "4d", 0.75, 0.75, 0.75]], "relaxed_in": "r²SCAN", "starting_structure": "a calculated one from the Alexandria database"}, "ground_state": {"method": "r²SCAN", "program": "our DFT code", "energy_above_hull_meV_per_atom": 105, "magnetic_order": "none"}, "notes_on_the_results": {"notes": ["Within 1.5 eV of the Fermi level the density of states, per eV and atom and averaged over about 0.1 eV, is highest (0.75) at +0.80 eV. Within 1.5 eV of the Fermi level it is lowest (0.035) at −1.10 eV."]}, "run_times": {"this_property": ["Our DFT code, r²SCAN single point with density of states, 2 runs (4 atoms, 8×8×8 k-mesh, 15×15×15 k-mesh for the density of states): 44 s each on 4 vCPUs (Intel Xeon).", "Of these, the runs added for the analysis of the shells (methods run: r²SCAN) used 2.9 vCPU-minutes.", "Of these, the runs added for the analysis of the Fermi level (methods run: r²SCAN) used 2.9 vCPU-minutes.", "A calculation may also rest on runs that weren't added for it."]}}